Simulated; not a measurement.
{"formula": "Zr3TiN4", "space_group": "Pm-3m", "property": "surface energy and work function", "of": {"face": "(2 1 0)", "terminations": ["ZrTiN2, with Zr2N2 at 1.01 Å beneath it as cut", "Zr2N2, with ZrTiN2 at 1.01 Å beneath it as cut"]}, "method": {"name": "r²SCAN on a slab", "program": "dft", "known_error": "In our r²SCAN tests on four faces of Fe and Ni, work functions were 0.25 to 1.0 eV too low, and Fe's mean surface energy matched measurement; other magnets' are untested."}, "notes": ["The slab was started in the crystal's magnetic order, and no other was tried at the face.", "The surface stress is rough: in our test on one face of a metal, it went from 0.8 to 1.9 N/m with the mesh and the thickness.", "The cut breaks 21.9 Zr–Ti (3.19 Å), 21.9 Zr–Zr (3.19 Å), 19.7 Zr–N (2.26 Å) and 6.6 Ti–N (2.26 Å) bonds per nm², for the two new faces together.", "The slab's two sides differ, so its energy and stress are their means, and any pair of numbers is in the order of the terminations.", "The slab is bare and stoichiometric. A learned potential (PET-OMat) chose its cut and starting positions, from which r²SCAN relaxed it, with its middle held. A reconstruction may have been missed, and no other thickness was tried."], "caution": "The crystal's structure or ground state is in some doubt; see the notes after the results.", "structure": {"cell": {"a": 4.517}, "sites": [["Zr", "3c", 0, 0.5, 0.5], ["Ti", "1a", 0, 0, 0], ["N", "1b", 0.5, 0.5, 0.5], ["N", "3d", 0.5, 0, 0]], "relaxed_in": "r²SCAN", "starting_structure": "an ordered model of a disordered alloy, made by putting other elements into a structure from the Materials Project or the Crystallography Open Database and relaxing it with the learned potential PET-OMat", "slab": {"atoms": 96, "thickness_A": 12.1, "surface_cell": {"a": 9.03, "b": 10.1, "gamma": 90.0}}}, "values": {"mean_surface_energy_J_per_m2": 2.19, "work_function_eV": [2.75, 2.42], "mean_tensile_surface_stress_averaged_over_directions_N_per_m": 1.6, "outer_atoms_move_out_from_slab_middle_A": [{"Ti": -0.32, "N": -0.11, "Zr": -0.16}, {"Zr": -0.13, "N": -0.05}]}, "ground_state": {"method": "r²SCAN", "program": "dft", "energy_above_hull_meV_per_atom": 63, "magnetic_order": "antiferromagnetic", "kind_of_order_is_decided_in_this_method": false}, "notes_on_the_results": {"notes": ["The remaining notes are on the crystal's structure and ground state.", "The magnetic order is undecided, since the lowest states are too close to rank with confidence. Only some starts reach its moments, and DFT often gives such a metal moments that the real one lacks, so this one's may not be real."]}, "run_times": {"this_property": ["The learned potential PET-OMat, first guess at the structure, which DFT may not use (16 atoms): 12 s on 4 vCPUs (Intel Xeon).", "The learned potential PET-OMat, screening and relaxations of candidate slabs, 4 runs: from 26 s (at most 96 atoms, 1 face) to 64 s (at most 96 atoms, 6 faces) on 16 vCPUs, summing to 2.6 min.", "r²SCAN relaxation in a fixed cell, 4 runs (spin-polarised, cell with vacuum): from 95 s (48 atoms, 36 k-points, 5 steps) to 12 min (96 atoms, 16 k-points, 6 steps) on 16 vCPUs (AMD EPYC), summing to 17 min.", "r²SCAN single point, 5 runs (spin-polarised): from 17 s (16 atoms, 1,215 k-points) to 3.0 min (16 atoms, 1,188 k-points) on 16 vCPUs (AMD EPYC), summing to 7.2 min.", "r²SCAN single point (96 atoms, 36 k-points, spin-polarised, cell with vacuum): 8.1 min on 32 vCPUs (AMD EPYC).", "r²SCAN relaxation in a fixed cell, unfinished (96 atoms, 16 k-points, spin-polarised, cell with vacuum): 5.0 h on 16 vCPUs (AMD EPYC).", "Together these used 92 vCPU-hours.", "These runs were for 4 cuts of its faces together."]}}